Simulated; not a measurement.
{"formula": "BiMnRuO6", "space_group": "P4_2nm", "property": "plasma frequency and Fermi velocity", "method": {"name": "r²SCAN+U (U = 1.7 eV on Mn)", "program": "The DFT code and BoltzTraP2 26.3.1", "known_error": "In our tests on 28 metals, its plasma frequencies missed the measured ones by 13% in the median and were mostly too high, most of all in the magnets Fe and FeSn, at 1.7 and 2.6 times the measured."}, "notes": ["BoltzTraP2 interpolated the bands from 252 irreducible k-points. The sums over the Fermi surface are at 300 K, without spin–orbit coupling. The plasma frequency is Drude's, unscreened. All electrons are taken to have one mean free path λ, which isn't calculated. Correlations that make electrons heavier are left out.", "These figures depend on the U, and this method can leave a real Mott insulator metallic.", "These are the figures of the magnetic order that is given, and can change much with that order.", "The remaining notes are on the crystal's structure and ground state.", "The magnetic orders were compared without spin–orbit coupling, which is strong on Ru, and can change which is lowest.", "r²SCAN+U can choose the wrong magnetic order, or give one to a crystal that really has none."], "caution": "Some of these results are doubtful; see the notes after them.", "structure": {"cell": {"a": 4.768, "c": 9.416}, "sites": [["Bi", "2a", 0, 0, 0], ["Mn", "2a", 0, 0, 0.3329], ["Ru", "2a", 0, 0, 0.6665], ["O", "4c", 0.1761, 0.1761, 0.4946], ["O", "4c", 0.1911, 0.1911, 0.813], ["O", "4c", 0.2041, 0.2041, 0.1764]], "relaxed_in": "r²SCAN+U (U = 1.7 eV on Mn)", "starting_structure": "a calculated one from the Alexandria database"}, "values": {"plasma_frequency_eV": 0.87, "rms_fermi_velocity_1e5_m_per_s": 2.29, "resistivity_times_mean_free_path_1e-16_ohm_m2": 159, "lowest_plasma_frequency_eV": 0.8, "highest_plasma_frequency_eV": 1.0, "resistivity_times_mean_free_path_along_best_axis_1e-16_ohm_m2": 115, "resistivity_times_mean_free_path_along_worst_axis_1e-16_ohm_m2": 195, "spin_polarisation_of_current_percent": -5}, "ground_state": {"method": "r²SCAN+U", "program": "dft", "energy_above_hull_meV_per_atom": 116, "magnetic_order": "ferrimagnetic", "kind_of_order_is_decided_in_this_method": false}, "notes_on_the_results": {"notes": ["The plasma frequency is 0.80 eV in the ab plane and 1.00 along c, with a root mean square of 0.87.", "The resistivity times λ is 195 × 10⁻¹⁶ Ω m² in the ab plane and 115 along c, with a harmonic mean of 159.", "The mean plasma frequency is 0.60 eV for the majority spin and 0.63 eV for the minority spin, which add in squares. In these sums the two spins have 0.05 and 0.02 states per eV and atom, with root-mean-square velocities of 1.88 and 3.06 × 10⁵ m/s. With one relaxation time, the current's spin polarisation is 5%, in favour of the minority spin.", "In this method it has few carriers, whose number rests on a slight overlap of the bands, so these figures are only rough.", "The remaining notes are on the crystal's structure and ground state.", "The crystal lies 116 meV per atom above another structure of this formula, one from our own calculations in space group P312.", "The magnetic order is undecided, since the lowest states are too close to rank with confidence.", "The gap depends on the order: in r²SCAN+U and on the same k-points, another state, with opposed spins and no net moment, has a gap of 0.22 eV.", "The crystal comes out as a metal with its U, which suits insulators: a U favours moments, and an order of charges or orbitals that would open a gap can be missed."]}, "run_times": {"this_property": ["r²SCAN+U single point with band energies, 5 runs (18 atoms, 512 k-points, spin-polarised): from 28 s (bands at 50 k-points) to 97 s (bands at 320 k-points) on 16 vCPUs (AMD EPYC), summing to 5.5 min.", "BoltzTraP2, band interpolation and Boltzmann transport, 3 runs (18 atoms, 6 bands): from 2 s (50 irreducible k-points) to 3 s (252 irreducible k-points) on 4 vCPUs (Intel Xeon), summing to 7 s.", "Together these used 89 vCPU-minutes."]}}